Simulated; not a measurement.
{"formula": "Ti2MoNi", "space_group": "Fm-3m", "property": "optical response and colour of a metal", "method": {"name": "r²SCAN", "program": "dft", "known_error": "In our tests on 21 metals, its reflectance near 633 nm missed the measured one by 4 percentage points in the median, but by 19 to 28 in copper, TiN and AuAl₂, and in an earlier test by 38 in VN."}, "notes": ["The spectrum is that of independent particles, without local fields or spin–orbit coupling. The free electrons' damping isn't calculated, but taken as 0.1 eV. The transitions between bands are smeared by 0.1 eV, and their lifetimes, which would smooth peaks and dips, are left out.", "A reflectance is a flat surface's at normal incidence, and the colour is that of its mirror reflection in daylight. They and ε are means over polarisations. The film is free-standing and has that mean ε, and the sunlight is AM1.5G. The sphere is far smaller than the wavelength, and a value for a range is a mean over photon energy. The dip is the lowest clear local minimum from 390 to 750 nm, and its place is only rough.", "The lowest plasmon is taken as the first energy at which ε₁ rises through zero with an ε₂ under 2, or under 5 if that zero is sharp. The strongest peak of energy loss can lie far higher. Over 8 eV ε₁ often grazes zero, so the plasmon can be many eV wide, and another zero could have counted. Its energy hasn't been tested against measurement."], "structure": {"cell": {"a": 6.126}, "sites": [["Ti", "8c", 0.25, 0.25, 0.25], ["Mo", "4a", 0, 0, 0], ["Ni", "4b", 0.5, 0.5, 0.5]], "relaxed_in": "r²SCAN", "starting_structure": "a calculated one from the Open Quantum Materials Database"}, "values": {"unscreened_plasma_energy_of_free_electrons_eV": 3.57, "lowest_plasmon_eV": 10.6, "interband_onset_eV": null, "reflectance_percent": {"450 nm": 62, "550 nm": 52, "633 nm": 58, "650 nm": 59}, "permittivity_at_633_nm": {"ε1": -0.3, "ε2": 25}, "dip_in_reflectance": {"wavelength_nm": 550, "reflectance_percent": 52}, "interband_ε2": {"0.5 eV": 87, "0.75 eV": 70, "1 eV": 68, "1.25 eV": 50, "1.5 eV": 38, "2 eV": 25, "3 eV": 26, "5 eV": 11}, "plasmonic_quality_−ε1/ε2_at_633_nm": 0.01, "colour_CIELAB": {"L*": 79, "a*": 3, "b*": -6, "C*": 7}, "sunlight_absorbed_by_an_opaque_piece_percent": 36, "daylight_through_a_10_nm_film_percent": 17, "absorption_of_a_small_sphere_in_water_um2_per_um3": {"400 to 700 nm": 9.0, "700 to 1350 nm": 3.4}, "mean_interband_ε2_from_800_to_2500_nm": 62}, "ground_state": {"method": "r²SCAN", "program": "dft", "energy_above_hull_meV_per_atom": 0, "magnetic_order": "none"}, "notes_on_the_results": {"notes": ["The mean ε₁ first rises through zero at 0.43 eV, but with an ε₂ of 104 that is too damped to count as a plasmon. The lowest zero that is sharp, or has little loss, is the plasmon at 10.60 eV.", "Up to 8 eV, the mean ε₂ of the transitions between bands has a local peak of 37 at 2.5 eV. It is already over 1 at 0.3 eV, the lowest energy that is looked at, so no onset is given. A clear window, in which it stays under 1 just above the plasmon, is looked for only where the plasmon lies under 5 eV.", "Between 0.5 and 5 eV, a small sphere of it in water absorbs with its most prominent peak at 2.16 eV, where its cross-section for each volume is 9.2 μm² per μm³ and ε is 4.0 + 23i. By 5 eV that cross-section has risen further, to 44. The sphere's plasmon needs ε₁ near −3.5 and a small ε₂."]}, "run_times": {"this_property": ["r²SCAN single point with independent-particle optics (4 atoms, 1,024 k-points, 69 bands, k·p interpolation between the k-points): 25 s on 4 vCPUs (AMD EPYC)."]}}